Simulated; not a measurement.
{"material": "amorphous SiO₂/largely crystalline HfO₂ with an oxide layer of 75% La and 25% Ba", "family": "dipole layers between amorphous silica and largely crystalline hafnia", "design": {"dopant": "La", "codopant": "Ba", "share": 25}, "added_cations_1e14_per_cm2": {"Ba": 1.81, "La": 5.44}, "method": "Learned potentials made this structure. NEP89 quenched the two films, and PET-MAD relaxed them, and then, with every mass set to 25 u, melted the middle of the stack at 5000 K, held it at 3200 K for 4.5 ps, cooled it to 1400 K in 9 ps and then to 100 K, and relaxed it. r²SCAN at 500 eV (PAW, Γ point, dipole correction) then relaxed it for up to 12 steps, towards 0.12 eV/Å. Atoms tagged 0 stayed where the potentials put them, and those tagged 2 moved as one body. The undoped stacks' and crystalline oxides' values were calculated beforehand in the DFT code, with the same PAW files. A threshold shift is the vacuum step of a blank, which is the same stack with a layer of HfO₂, less this stack's.", "check_against_measurements": "This method missed its check: for six elements, differences between mean shifts were 0.32 V off, where 0.25 was allowed and predicting no change gives 0.44. That supports a large change's direction, and not its size. The other quantities are unchecked. No measured shift was compared for Ba.", "limits": "There is no silicon channel, gate metal or fixed charge, and the layer was put at the interface by hand. The potentials have no explicit long-range electrostatics. PET-MAD's energies favour large dipoles more than r²SCAN's do, so it probably exaggerates differences between layers. The slab's free faces can set its gap. The melt's height is fixed by an assumed volume for each oxide, which the added thickness mostly repeats.", "note": "This is one small glass. Its step scatters from glass to glass by 0.6 to 1.2 V, depending on the layer, so only the mean of many is a prediction. A state's shares are as the DFT code divides it among the atoms, and another division would give other shares.", "zero_of_the_shifts": "The blank only adds HfO₂ to HfO₂, which should shift nothing, yet its vacuum step lies 0.26 ± 0.05 V from that of the stack with no layer, for an unknown cause. So the zero of these shifts is unsure by about that much, and those from the blank were mostly more negative than the measured ones.", "threshold_shift_of_all_cells_V": {"mean": -0.888, "standard_error": 0.074, "cells": 128, "mean_from_the_stack_with_no_layer": -0.624}, "r2SCAN": {"vacuum_step_hafnia_less_silica_eV": 0.246, "slab_gap_eV": 3.792, "highest_filled_state_shares": {"O": 0.95, "Si": 0.0, "Hf": 0.05, "Ba": 0.0, "La": 0.0}, "lowest_empty_state_shares": {"O": 0.67, "Si": 0.25, "Hf": 0.0, "Ba": 0.01, "La": 0.07}, "threshold_shift_V": -1.042, "largest_force_left_eV_per_angstrom": 0.081, "dopants": {"Ba": {"effective_coordination_number": 5.21, "oxygen_bond_angstrom": 2.722, "share_of_its_oxygens_on_Si": 0.67, "share_of_its_oxygens_on_Hf": 0.42}, "La": {"effective_coordination_number": 5.18, "oxygen_bond_angstrom": 2.418, "share_of_its_oxygens_on_Si": 0.35, "share_of_its_oxygens_on_Hf": 0.65}}, "Si_O_Si_bridges": 43, "oxygens_on_one_Si": 10, "O_O_bonds": 0}, "structure_from_the_learned_potentials": {"cell_angstrom": [10.5, 10.5, 30.0], "elements": "O Si O O Si O O O Si O O O Si Si O O Si O O Si Si Si O O O O O O O Si Si O O Si O Si Si O Si O O O O O O O Si O O Si O Si O Si O Si O O O Si O O O Si O O Si Si O O O O O O Hf O O Hf O Hf O Hf O O Hf O O O O O O Hf O O Hf Hf O O Hf O Hf O O O O O O Hf Hf Hf O Hf O Hf Hf O Hf O O O O Hf O O O Hf Hf O O Hf O O O Hf O O Hf O O O Hf O O O O O Ba La La O Ba O La La O La La O O O O O O", "tags": "1110100111100111100000000110110111001101000010001111101001101001000010112221222212112121221121211111221121111122211211221122122112221211122212211111111111111111111", "positions_angstrom": [[0.857, 8.689, 12.696], [0.695, 8.82, 11.075], [5.921, 6.054, 9.458], [5.727, 4.44, 7.581], [2.766, 5.141, 14.198], [9.86, 3.636, 6.181], [4.069, 10.345, 7.92], [7.434, 7.887, 10.61], [1.971, 0.982, 11.072], [6.832, 3.738, 9.928], [5.922, 9.135, 12.335], [3.89, 1.062, 5.577], [5.192, 7.603, 6.365], [9.027, 3.837, 13.615], [0.974, 4.954, 10.469], [3.188, 5.86, 9.497], [1.584, 6.15, 9.56], [2.062, 2.992, 5.93], [9.553, 6.292, 6.339], [6.739, 4.906, 8.738], [4.602, 10.347, 6.374], [10.162, 10.208, 6.807], [0.714, 2.523, 8.117], [4.682, 3.587, 5.493], [3.867, 2.398, 7.836], [10.105, 3.955, 14.785], [2.084, 1.218, 12.629], [0.279, 1.008, 6.01], [8.706, 1.963, 9.395], [8.484, 8.621, 9.654], [3.622, 2.554, 6.216], [1.246, 7.494, 10.365], [5.896, 2.251, 13.742], [5.942, 7.902, 11.362], [6.201, 0.14, 6.542], [4.479, 6.776, 9.209], [0.993, 7.328, 13.606], [0.624, 1.707, 10.513], [4.22, 1.172, 8.862], [3.336, 1.327, 10.206], [7.399, 4.626, 5.605], [4.439, 8.884, 5.667], [8.222, 4.952, 8.052], [5.248, 6.187, 5.57], [5.838, 1.394, 9.32], [1.017, 6.368, 8.046], [5.783, 4.693, 5.988], [9.318, 7.638, 8.675], [0.134, 6.25, 12.714], [0.646, 4.827, 12.065], [5.947, 6.554, 12.255], [7.232, 1.454, 13.269], [2.829, 8.372, 16.948], [8.778, 4.847, 6.505], [8.607, 2.249, 13.713], [7.301, 9.563, 7.045], [8.658, 9.953, 6.266], [1.941, 4.372, 12.952], [4.69, 0.032, 18.692], [10.303, 7.266, 7.43], [7.438, 0.055, 14.009], [10.142, 0.188, 8.361], [4.367, 7.405, 7.736], [7.178, 2.092, 10.0], [7.586, 9.566, 8.647], [0.325, 8.695, 6.777], [10.347, 1.604, 9.128], [0.586, 2.57, 6.502], [9.87, 3.859, 12.192], [6.732, 8.081, 6.642], [9.649, 9.188, 10.687], [4.662, 7.95, 10.312], [8.715, 9.532, 22.493], [5.216, 6.81, 22.692], [1.716, 8.284, 24.078], [8.897, 0.032, 18.579], [3.458, 1.888, 24.501], [10.462, 0.447, 22.971], [5.209, 4.28, 22.495], [10.462, 5.696, 22.978], [8.714, 5.493, 18.13], [5.218, 8.283, 24.082], [3.4, 0.283, 20.807], [0.082, 8.27, 20.482], [6.964, 0.446, 22.979], [5.528, 7.795, 19.058], [6.961, 1.885, 24.507], [6.891, 10.193, 20.733], [10.466, 9.579, 24.445], [1.714, 6.809, 22.69], [3.514, 2.986, 20.993], [7.461, 3.748, 18.612], [1.712, 1.56, 22.686], [6.993, 2.63, 16.982], [8.71, 3.032, 24.082], [1.658, 9.515, 20.35], [5.167, 10.295, 15.846], [7.322, 8.123, 16.565], [10.478, 1.391, 18.699], [6.038, 5.255, 17.529], [1.71, 3.032, 24.079], [6.969, 9.579, 24.455], [9.226, 2.94, 18.951], [1.579, 2.474, 19.422], [3.465, 7.14, 24.501], [5.718, 2.689, 19.409], [3.427, 5.634, 20.832], [4.995, 4.319, 20.419], [0.786, 8.93, 16.526], [10.055, 6.603, 19.414], [10.462, 1.885, 24.503], [3.463, 5.696, 22.976], [8.714, 6.81, 22.691], [3.721, 1.886, 19.31], [1.875, 4.262, 20.373], [8.712, 1.563, 22.689], [7.077, 6.928, 18.075], [9.818, 10.137, 15.816], [3.468, 9.582, 24.453], [10.467, 7.137, 24.506], [10.446, 0.357, 20.747], [8.772, 9.54, 20.317], [5.221, 9.53, 22.496], [5.214, 1.559, 22.693], [8.27, 7.726, 19.562], [8.716, 8.283, 24.079], [6.963, 5.695, 22.98], [0.12, 5.366, 20.901], [0.172, 7.599, 17.799], [3.463, 0.446, 22.976], [6.953, 4.328, 24.456], [1.72, 9.531, 22.492], [3.698, 4.178, 18.73], [5.21, 3.034, 24.081], [2.096, 10.394, 15.481], [0.305, 7.613, 15.009], [5.02, 9.355, 20.266], [8.704, 4.282, 22.498], [6.967, 7.136, 24.507], [1.71, 4.281, 22.496], [3.585, 10.294, 16.918], [10.455, 4.328, 24.452], [3.458, 4.331, 24.453], [7.758, 4.807, 13.595], [1.755, 9.932, 10.64], [0.322, 2.081, 16.843], [7.84, 7.878, 13.959], [3.384, 6.652, 18.365], [5.835, 4.346, 12.424], [1.44, 10.263, 18.424], [4.234, 10.45, 13.47], [4.31, 4.68, 14.12], [0.446, 1.321, 14.666], [4.899, 3.515, 16.363], [7.175, 1.704, 11.59], [7.445, 0.102, 16.54], [0.262, 4.391, 16.909], [2.5, 6.739, 13.788], [3.514, 1.843, 17.251], [3.181, 8.29, 20.059], [1.31, 5.466, 18.752], [2.324, 4.815, 15.716], [6.835, 5.055, 20.206]]}, "structure_after_r2SCAN": {"cell_angstrom": [10.5, 10.5, 30.0], "elements": "O Si O O Si O O O Si O O O Si Si O O Si O O Si Si Si O O O O O O O Si Si O O Si O Si Si O Si O O O O O O O Si O O Si O Si O Si O Si O O O Si O O O Si O O Si Si O O O O O O Hf O O Hf O Hf O Hf O O Hf O O O O O O Hf O O Hf Hf O O Hf O Hf O O O O O O Hf Hf Hf O Hf O Hf Hf O Hf O O O O Hf O O O Hf Hf O O Hf O O O Hf O O Hf O O O Hf O O O O O Ba La La O Ba O La La O La La O O O O O O", "tags": "1110100111100111100000000110110111001101000010001111101001101001000010112221222212112121221121211111221121111122211211221122122112221211122212211111111111111111111", "positions_angstrom": [[0.871, 8.807, 12.645], [0.707, 8.889, 11.027], [5.898, 6.018, 9.5], [5.727, 4.44, 7.581], [2.591, 5.265, 14.211], [9.86, 3.636, 6.181], [4.069, 10.345, 7.92], [7.416, 7.889, 10.599], [1.951, 1.062, 11.051], [6.83, 3.725, 9.914], [5.881, 9.533, 11.976], [3.89, 1.062, 5.577], [5.192, 7.603, 6.365], [8.857, 3.973, 13.493], [0.939, 5.03, 10.466], [3.183, 5.869, 9.503], [1.584, 6.196, 9.562], [2.062, 2.992, 5.93], [9.553, 6.292, 6.339], [6.739, 4.906, 8.738], [4.602, 10.347, 6.374], [10.162, 10.208, 6.807], [0.714, 2.523, 8.117], [4.682, 3.587, 5.493], [3.867, 2.398, 7.836], [9.921, 4.154, 14.666], [2.056, 1.332, 12.598], [0.279, 1.008, 6.01], [8.714, 2.028, 9.216], [8.48, 8.622, 9.656], [3.622, 2.554, 6.216], [1.286, 7.576, 10.315], [5.763, 2.388, 13.15], [5.91, 8.119, 11.315], [6.201, 0.14, 6.542], [4.479, 6.776, 9.209], [0.878, 7.462, 13.573], [0.573, 1.759, 10.527], [4.22, 1.172, 8.862], [3.317, 1.385, 10.181], [7.399, 4.626, 5.605], [4.439, 8.884, 5.667], [8.222, 4.952, 8.052], [5.248, 6.187, 5.57], [5.834, 1.407, 9.28], [1.017, 6.368, 8.046], [5.783, 4.693, 5.988], [9.318, 7.638, 8.675], [0.044, 6.396, 12.638], [0.531, 4.946, 12.042], [5.831, 6.922, 12.396], [7.136, 1.541, 13.016], [2.56, 8.635, 16.869], [8.778, 4.847, 6.505], [8.426, 2.392, 13.632], [7.301, 9.563, 7.045], [8.658, 9.953, 6.266], [1.8, 4.484, 12.962], [4.306, 0.314, 18.624], [10.303, 7.266, 7.43], [7.19, 0.234, 13.938], [10.142, 0.188, 8.361], [4.367, 7.405, 7.736], [7.216, 2.083, 9.912], [7.586, 9.566, 8.647], [0.325, 8.695, 6.777], [10.347, 1.604, 9.128], [0.586, 2.57, 6.502], [9.749, 3.981, 12.1], [6.732, 8.081, 6.642], [9.645, 9.213, 10.661], [4.643, 7.982, 10.256], [8.293, 9.79, 22.374], [4.793, 7.067, 22.573], [1.294, 8.541, 23.959], [8.49, 0.294, 18.472], [3.035, 2.146, 24.383], [10.04, 0.705, 22.853], [4.786, 4.538, 22.376], [10.04, 5.954, 22.86], [8.296, 5.758, 18.013], [4.795, 8.541, 23.964], [2.963, 0.534, 20.699], [-0.328, 8.516, 20.379], [6.541, 0.703, 22.86], [5.166, 8.121, 18.941], [6.539, 2.143, 24.388], [6.484, 10.457, 20.622], [10.043, 9.836, 24.326], [1.291, 7.067, 22.571], [3.123, 3.232, 20.902], [7.135, 4.042, 18.583], [1.29, 1.817, 22.567], [6.716, 3.01, 16.889], [8.287, 3.29, 23.964], [1.258, 9.743, 20.25], [4.922, 10.748, 15.791], [6.993, 8.435, 16.439], [10.083, 1.622, 18.635], [5.529, 5.631, 17.547], [1.288, 3.289, 23.96], [6.546, 9.837, 24.336], [8.869, 3.2, 18.912], [1.171, 2.725, 19.327], [3.043, 7.397, 24.383], [5.28, 2.985, 19.19], [3.029, 5.878, 20.702], [4.592, 4.549, 20.316], [0.524, 9.172, 16.465], [9.666, 6.873, 19.304], [10.04, 2.142, 24.384], [3.041, 5.954, 22.858], [8.292, 7.068, 22.572], [3.269, 2.124, 19.234], [1.461, 4.522, 20.269], [8.29, 1.82, 22.571], [6.692, 7.254, 17.942], [9.569, 10.317, 15.628], [3.045, 9.839, 24.334], [10.044, 7.395, 24.387], [10.038, 0.603, 20.627], [8.358, 9.793, 20.215], [4.798, 9.788, 22.378], [4.791, 1.816, 22.574], [7.878, 7.994, 19.438], [8.294, 8.541, 23.961], [6.54, 5.952, 22.861], [-0.296, 5.62, 20.776], [-0.182, 7.844, 17.684], [3.04, 0.703, 22.857], [6.531, 4.585, 24.338], [1.297, 9.788, 22.373], [3.236, 4.392, 18.633], [4.787, 3.291, 23.962], [1.838, 10.615, 15.396], [0.121, 7.782, 14.929], [4.615, 9.617, 20.178], [8.282, 4.54, 22.38], [6.545, 7.393, 24.388], [1.288, 4.538, 22.377], [3.323, 10.563, 16.823], [10.033, 4.585, 24.334], [3.036, 4.588, 24.334], [7.613, 4.963, 13.425], [1.733, 10.024, 10.576], [-0.128, 2.285, 16.758], [7.838, 8.135, 13.981], [3.06, 6.88, 18.276], [5.629, 4.652, 12.378], [1.017, 10.474, 18.31], [4.183, 10.562, 13.387], [4.14, 4.817, 14.159], [0.284, 1.544, 14.585], [4.497, 3.772, 16.492], [7.453, 1.5, 11.393], [7.232, 0.482, 16.391], [-0.086, 4.589, 16.849], [2.371, 6.859, 13.802], [3.044, 2.058, 17.176], [2.785, 8.539, 19.958], [0.906, 5.716, 18.645], [2.086, 4.952, 15.706], [6.46, 5.257, 20.206]]}, "run_times": ["melt and quench of 2 cells with the learned potential PET-MAD, 64 runs (163 atoms): 2,052 to 6,384 s each on 4 vCPUs (AMD EPYC, Intel Xeon).", "r²SCAN relaxation, 128 runs (163 atoms): 150 to 1,364 s each on 16 vCPUs (AMD EPYC, Intel Xeon).", "HSE06 single point, 4 runs (163 atoms): 572 to 714 s each on 16 vCPUs (AMD EPYC)."]}